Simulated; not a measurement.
{"formula": "Ni12PtSb3", "space_group": "P4/mmm", "property": "Mössbauer parameters", "of": {"nucleus": "121Sb"}, "method": {"name": "r²SCAN", "program": "dft", "known_error": "In our tests its isomer shifts missed 16 measured ones by 0.5 mm/s on average, and its quadrupole couplings missed 83 measured ones of various elements, three of them Sb's, by 10% in the median."}, "notes": ["The parameters are for atoms at rest. Velocities are for the γ ray of 37.13 keV. The coupling is eQVzz, for the ground level's tabulated quadrupole moment Q of −543 mb (Stone, IAEA, INDC(NDS)-0833, 2021). A site's number counts its element's sites in the structure's order.", "The hyperfine field rests on the calculated magnetic order, leaves out its orbital and dipolar parts, and isn't given as a value. At Sb in Pd₂MnSb it was 15% too large (Phys. Rev. C 13, OSTI 7362589).", "The isomer shift is against InSb, from the density at the nucleus by a straight line that is fitted to the measured shifts of 16 sites. In our tests that line put InSb itself at +0.47 mm/s, and not at zero. How well it ranks similar crystals hasn't been tested.", "Spin–orbit coupling is left out, which can move the gradients at and beside Pt and Sb. In our tests it moved some heavy elements' by next to nothing, and Bi's in Bi₂Se₃ by over half.", "The gradients are those of the magnetic state, whose order, uneven filling of the orbitals or slight distortion can give a site a gradient or an asymmetry that the structure's symmetry forbids.", "The remaining notes are on the crystal's structure and ground state.", "r²SCAN can give a metal moments that are too large, or that the real one lacks, and can choose the wrong order."], "caution": "Some of these results are doubtful; see the notes after them.", "values": {"sites": {"Sb1": {"isomer_shift_mm_per_s": 3.02, "quadrupole_coupling_mm_per_s": -0.25, "Vzz_1e21_V_per_m2": 0.58, "asymmetry": 0, "Vzz_axis": "along c", "contact_hyperfine_field_T": null}, "Sb2": {"isomer_shift_mm_per_s": 3.08, "quadrupole_coupling_mm_per_s": 0.01, "contact_hyperfine_field_T": null}}, "mean_isomer_shift_mm_per_s": 3.06}, "structure": {"cell": {"a": 3.674, "c": 14.695}, "sites": [["Ni", "1a", 0, 0, 0], ["Ni", "1b", 0, 0, 0.5], ["Ni", "2g", 0, 0, 0.2519], ["Ni", "4i", 0, 0.5, 0.1214], ["Ni", "4i", 0, 0.5, 0.3745], ["Pt", "1c", 0.5, 0.5, 0], ["Sb", "1d", 0.5, 0.5, 0.5], ["Sb", "2h", 0.5, 0.5, 0.2448]], "relaxed_in": "r²SCAN", "starting_structure": "a calculated one from the Alexandria database"}, "ground_state": {"method": "r²SCAN", "program": "dft", "energy_above_hull_meV_per_atom": 55, "magnetic_order": "ferromagnetic", "kind_of_order_is_decided_in_this_method": false}, "notes_on_the_results": {"notes": ["At Sb1 the calculation gives a contact hyperfine field of −2.9 T, counted as positive along the crystal's net spin moment.", "At Sb2, a coarser mesh of k-points changes the quadrupole coupling by 0.01 mm/s.", "So its gradient, in 10²¹ V/m², isn't given as a value: Vzz = −0.023 along c and η = 0.", "At Sb2 the calculation gives a contact hyperfine field of +6.7 T, counted as positive along the crystal's net spin moment.", "By Löwdin's projections, Sb1's valence shell holds 1.61 s and 3.58 p electrons, of which the p orbital along the axis of Vzz holds 1.19 electrons, and the two across it 1.20 each on average; Sb2's valence shell holds 1.60 s and 3.64 p electrons, of which the p orbital along the axis of Vzz holds 1.22 electrons, and the two across it 1.21 each on average. These counts move charge from anions to cations, so they compare only between sites with like neighbours, and to about 0.03 electron. In our tests an imbalance of under 0.2 electron followed the gradient poorly. In a few test crystals an s electron was worth about −19 mm/s of shift, and a p electron +1.", "The remaining notes are on the crystal's structure and ground state.", "The magnetic order is undecided, since the lowest states are too close to rank with confidence."]}, "run_times": {"this_property": ["r²SCAN single point with electric field gradients, 2 runs (16 atoms, spin-polarised): 93 s (484 k-points) and 2.3 min (864 k-points) on 16 vCPUs (Intel Xeon).", "r²SCAN single point (16 atoms, 1,568 k-points, spin-polarised): 2.1 min on 16 vCPUs (AMD EPYC).", "Together these used 95 vCPU-minutes."]}}